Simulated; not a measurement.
{"formula": "FePt2Au", "space_group": "R-3m", "property": "magnetocrystalline anisotropy and orbital moments", "method": {"name": "r²SCAN with spin–orbit coupling, in the projected form, by second variation, summed by tetrahedra", "program": "dft", "known_error": "On 20 ferromagnetic metals in our tests, given their measured structures and orders, it had the measured easy direction for 16 and the anisotropy constant within a factor of two for 10, but another order can reverse its sign. r²SCAN has no unique form for spins that can tilt. On 60 random magnets with small cells, in the DFT code but with smearing, older PAW data and coarser k-meshes, the spin–orbit part in its multicollinear form, which we trust less, differed from the projected form's by a median of 21%, and had the other sign for 6. In the projected form, second variation came within 10% of self-consistent runs for 56 of the 58 of those that had both."}, "notes": ["In the calculated order, spins are parallel out to 8.35 Å, and opposed in all of the Fe–Fe pairs at 9.24 Å and in half at 9.65 Å. The real crystal's pattern can be another.", "The anisotropy is for 0 K, and includes the dipolar energy. We haven't tested the orbital moments against measurements.", "The remaining notes are on the crystal's structure and ground state.", "r²SCAN puts the magnetic metals Cr, Fe and Co too low in energy beside many of their compounds, so one that has been made can seem unstable, most of all where that element is among its competing phases.", "r²SCAN can give a metal moments that are too large, or that the real one lacks, and can choose the wrong order."], "caution": "Some of these results are doubtful; see the notes after them.", "values": {"anisotropy_constant_MJ_per_m3": -0.21, "anisotropy_energy_meV_per_magnetic_atom": -0.081, "easy_plane_at_right_angles_to": "c", "direction_is_clear_of_the_k_point_error": false, "orbital_moments_μB": {"spins along c": {"Fe": 0.082, "Pt": 0.066}, "spins along a": {"Fe": 0.048, "Pt": 0.076}}}, "structure": {"cell": {"a": 2.783, "c": 27.306}, "sites": [["Fe", "3a", 0, 0, 0], ["Pt", "6c", 0, 0, 0.2577], ["Au", "3b", 0, 0, 0.5]], "relaxed_in": "r²SCAN", "starting_structure": "a calculated one from the Alexandria database"}, "ground_state": {"method": "r²SCAN", "program": "dft", "energy_above_hull_meV_per_atom": 79, "magnetic_order": "antiferromagnetic", "kind_of_order_is_decided_in_this_method": false}, "notes_on_the_results": {"notes": ["Spin–orbit coupling is added to the collinear state by second variation. In r²SCAN the spin moments within atomic spheres are Fe ±3.31, Pt ±0.33 μB. The magnetic atoms are taken to be those of Fe.", "The spins come out lying in the plane at right angles to c. Along c they cost 0.081 meV per magnetic atom more, so K = −0.212 MJ/m³, to within about 0.249 from the k-points and how they are summed. K is too near its error, so which direction is easier isn't settled.", "In meV per magnetic atom, the energy along a less that along c is made of +0.236 from spin–orbit coupling in second variation with smearing, −0.094 from removing the smearing and −0.223 from the dipolar fields between the atoms (without a sample's shape). Half the change in each element's spin–orbit energy is Fe −0.314, Pt +0.617, Au −0.027. That splits what two elements cause together equally between them, and would add up to the first part if second order were exact.", "Orbital moments are means over a site's atoms, projected on orthogonalised (Löwdin) atomic orbitals, in second variation, and positive where parallel to the atom's spin.", "The elements' parts nearly cancel, so second variation may be far off a self-consistent result.", "The dipolar part is summed over the spin density of the run without spin–orbit coupling. It leaves out each atom's field on itself, taking an atom to be all the points that lie nearest to it. With touching spheres as the atoms, it would be −0.221 meV per magnetic atom, in place of −0.223.", "In its projected form, r²SCAN sees the spin density only along the direction that is being tested, so a tilt of the spins away from that direction has no exchange field.", "The finest k-mesh has 10,800 points. The directions' energies are summed on it by tetrahedra, which have no smearing but converge more slowly with the k-mesh. The density, the spin and orbital moments and the elements' shares have a Gaussian smearing of 0.1 eV. The PAW data and the cutoff, of 627 eV, are the defaults of the DFT code.", "The remaining notes are on the crystal's structure and ground state.", "The magnetic order is undecided, since the lowest states are too close to rank with confidence."]}, "run_times": {"this_property": ["r²SCAN single point (8 atoms, 400 k-points, spin-polarised): 17 s on 4 vCPUs (Intel Xeon).", "NumPy and SciPy, dipolar sum over the spin density: 3 s on 4 vCPUs (Intel Xeon).", "r²SCAN single point with force-theorem magnetic anisotropy, continued from the converged state, 2 runs (8 atoms, 400 k-points, spin-polarised): 3.0 min (3,200-point k-mesh for the non-self-consistent bands) and 7.8 min (10,800-point k-mesh for the non-self-consistent bands) on 4 vCPUs (Intel Xeon).", "Together these used 45 vCPU-minutes."]}}